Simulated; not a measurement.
{"material": "amorphous In₇₇Zn₁₃Ge₁₀ oxide", "nominal_atomic_percent": {"Ge": 4.02, "In": 30.99, "O": 59.76, "Zn": 5.23}, "how_its_cells_were_made": "The learned potential PET-MAD-S 1.6 cooled 6 melts of about 99 atoms (starting temperature 3100 to 3500 K) at 67 to 230 K/ps, with its pressure corrected to DFT's, to 45% of their starting temperature, and then to 300 K in a few ps. VASP, in r²SCAN+rVV10 without spin, then relaxed each glass's atoms and volume at 0 K. Springs kept the hot anions from pairing. So fast a quench leaves more disorder than a real glass has, and the composition may really crystallise or unmix.", "cell": "Number 1 of 6. One cell's values scatter about the glass's.", "atoms_in_the_cell": {"Ge": 4, "In": 30, "O": 58, "Zn": 5}, "structure": {"method": "A learned potential's quench, last relaxed in r²SCAN+rVV10 by our DFT code.", "cubic_cell_side_angstrom": 10.806, "positions_angstrom": {"Ge": [[0.29, 4.19, 7.74], [10.28, 5.58, 2.3], [3.86, 6.47, 5.52], [9.0, 7.94, 0.46]], "In": [[5.12, 3.53, 4.39], [3.46, 8.38, 0.07], [3.51, 1.0, 4.86], [6.43, 8.7, 5.99], [5.65, 6.02, 8.44], [8.63, 7.22, 8.34], [1.7, 3.95, 4.59], [0.26, 2.83, 0.35], [7.29, 0.55, 4.43], [6.08, 5.53, 0.9], [0.75, 9.82, 9.84], [7.8, 3.87, 6.6], [3.04, 9.3, 7.44], [0.01, 6.93, 5.57], [5.04, 0.49, 1.97], [8.57, 0.44, 0.79], [6.25, 9.07, 9.87], [2.63, 5.81, 2.28], [0.97, 6.56, 9.59], [2.25, 9.03, 4.04], [6.05, 2.6, 9.81], [3.26, 0.81, 9.9], [3.37, 3.63, 7.68], [5.84, 0.76, 7.26], [7.32, 5.88, 3.96], [5.28, 8.39, 2.93], [9.09, 8.75, 3.53], [7.92, 3.08, 2.37], [9.03, 1.45, 8.65], [9.99, 1.86, 5.09]], "O": [[6.92, 9.3, 3.99], [4.77, 9.91, 6.47], [5.31, 9.41, 1.04], [10.61, 8.07, 10.5], [7.28, 3.84, 0.24], [1.91, 0.07, 8.43], [0.98, 5.19, 6.21], [10.22, 0.57, 10.2], [10.58, 4.93, 0.68], [10.03, 8.22, 7.13], [4.78, 4.27, 9.24], [1.43, 2.81, 7.48], [9.31, 10.68, 4.47], [2.18, 10.46, 5.73], [2.08, 8.22, 8.94], [4.42, 1.8, 8.35], [10.03, 3.27, 9.27], [8.64, 7.16, 4.96], [10.25, 5.74, 8.42], [5.31, 7.28, 4.89], [9.03, 4.72, 3.16], [4.41, 9.75, 9.25], [7.6, 5.26, 8.22], [9.59, 2.09, 1.61], [4.13, 2.07, 3.11], [4.16, 4.72, 1.21], [8.11, 2.53, 4.6], [6.36, 4.81, 5.54], [9.58, 7.18, 2.04], [3.47, 3.05, 5.65], [8.2, 6.49, 10.57], [10.09, 0.76, 7.0], [1.85, 4.81, 8.85], [5.61, 1.52, 5.27], [3.51, 5.29, 4.26], [1.14, 1.96, 4.69], [9.81, 3.54, 6.58], [4.69, 1.72, 0.36], [6.6, 7.84, 7.87], [8.68, 9.36, 1.54], [6.31, 4.28, 2.85], [6.64, 6.95, 2.3], [1.79, 3.83, 2.46], [3.26, 7.79, 2.58], [7.32, 0.79, 9.94], [0.27, 8.57, 4.29], [2.39, 6.52, 0.29], [4.01, 10.17, 3.52], [4.09, 5.71, 7.07], [0.72, 5.92, 3.51], [7.2, 2.35, 7.89], [8.28, 8.91, 9.8], [7.06, 1.05, 2.32], [7.51, 10.44, 6.59], [2.23, 2.6, 10.69], [2.33, 10.14, 0.41], [2.64, 7.72, 5.75], [5.28, 7.07, 10.29]], "Zn": [[3.29, 2.9, 1.58], [1.23, 1.02, 6.87], [3.12, 4.66, 10.36], [9.47, 9.86, 6.35], [8.8, 4.7, 9.94]]}}, "density": {"method": "The volume that VASP's r²SCAN+rVV10 gave after the learned potential's quench.", "known_error": "It was 4% from the measured density (root mean square) in 45 oxide glasses and dense films.", "g_per_cm3": 6.57}, "thermal_conductivity": {"method": "Calculated by the harmonic theory of Allen and Feldman, in r²SCAN+rVV10 without spin, by our plane-wave PAW DFT code. That relaxed the cell's atoms again at its volume, to 0.003 eV/Å, and found its force constants by perturbation theory, at 500 eV and Γ. They were interpolated to 4×4×4 wavevectors, with the long-ranged forces of the Born charges. A mode's diffusivity sums its couplings to the others by the heat flux, and we gave that sum's delta function a Gaussian's standard deviation of 1 meV, which is four spacings of the lower half of the modes. The modes have Bose–Einstein statistics, and the structure is frozen at every temperature. Anharmonicity, the long free paths of sound waves, any electrons' heat and a film's interfaces are left out.", "known_error": "It usually reads low, and it failed its check on films. For about 55 bulk oxide glasses at room temperature, it gave a median 0.8 of the measured value, and 0.65 to 1.1 for eight in ten. About a quarter of those were measured as diffusivities, which we multiplied by our own heat capacities. For 19 oxide and nitride films the median was 0.8 too, but that range was 0.5 to 1.6, and it predicted the changes between one laboratory's films no better than assuming none. In–Zn and In–Ga–Zn oxides read 0.45 to 0.75, and no oxide of Hf or Zr could be checked. Other temperatures are nearly unchecked, and the cold values can be much lower still, as Si₃N₄'s was at 100 K.", "cautions": ["Some of these results are doubtful; see the notes after them."], "at_300_k_w_per_m_k": 0.778, "along_x_y_and_z_at_300_k_w_per_m_k": [0.777, 0.826, 0.731], "by_temperature_w_per_m_k": {"100 K": 0.438, "150 K": 0.575, "200 K": 0.67, "250 K": 0.734, "300 K": 0.778, "400 K": 0.83, "500 K": 0.858, "600 K": 0.874}, "notes_on_the_results": {"cautions": ["In this cell, some interpolated modes away from Γ are imaginary, and are left out."]}}, "dielectric_response": {"method": "Perturbation theory in r²SCAN+rVV10 by our DFT code, on a shifted 2×2×2 mesh, with the ions' part from the harmonic modes at Γ. One soft mode can dominate that part in a cell.", "known_error": "These weren't themselves checked against measurements. In 356 oxide cells both constants were a median 2% above those of a method in VASP, whose static constant erred by about 25% against measured oxides. That one was 1.6 to 1.8 times too high for five of nine films with much La or Zr, and only 0.4 to 0.6 of the four highest measured constants, those of Nb₂O₅, SrTa₂O₆, LaLuO₃ and a bismuth borate.", "electronic_dielectric_constant": 4.36, "static_dielectric_constant": 17.3, "mean_born_charges_e": {"Ge": 3.68, "In": 3.24, "O": -2.12, "Zn": 2.17}}, "notes_on_the_results": {"remarks": ["1 of the 6 melts showed Bragg peaks at first, and ended amorphous only when cooled again, faster."]}, "run_times": ["r²SCAN+rVV10 relaxation, perturbation theory with a field and Allen–Feldman sums in our DFT code (97 atoms): 552 s on 16 vCPUs (AMD EPYC)."]}